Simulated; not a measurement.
{"formula": "La3Mn4AmO12", "space_group": "Pm", "property": "relaxed structure and formation energy", "method": {"name": "r²SCAN+U (U = 1.7 eV on Mn)", "program": "dft", "known_error": "On oxides and halides with a U in our tests, it missed measured formation enthalpies by 0.03 eV per atom and volumes by 1% on average."}, "notes": ["DFT took every step of the relaxation. No distortion of lower symmetry was looked for, except any that an order of spins or orbitals brings, so the crystal may be unstable against one.", "The values with spin–orbit coupling rest on a further run, with no atom moved and the spins started along c. All the others leave it out. With Pa to Cm we haven't tested the coupling's effect on the formation energy against measurement, and it can differ much between functionals and between programs.", "The hull is built from a list of measured and predicted phases of these elements, in the same method. Most of those were relaxed by a learned potential and then loosely by DFT, which in a few left the potential's cell as it was.", "The energies of the metals with a U, and of O₂, F₂ and Cl₂, each have a shift that is fitted to measured formation enthalpies.", "The density takes Am's mass number as 243.", "The states at the Fermi level are averaged over about 0.1 eV.", "A label such as La1 counts that element's sites, in the structure's order.", "Our list of phases has no other structure of this formula, so none was compared.", "Nearly all the compounds of Am from which the hull is built are copies of like elements' compounds, so a missing competing phase is likelier than usual.", "A partly filled 5f shell has several states in r²SCAN, and a calculation can end in one that is up to 0.1 eV per atom above the lowest, with another gap and another ranking of the magnetic orders. In our tests against measurement, r²SCAN bound trivalent americium too weakly, by about 0.8 eV for each Am atom, and tetravalent by 0.4. So it can make americium divalent where it really isn't.", "The moments on americium are the spins alone, without the orbital moment. In trivalent americium, the usual kind, the orbital moment cancels the spin, so americium may really have no moment.", "Americium has no stable isotope, so this crystal is radioactive.", "r²SCAN+U can choose the wrong magnetic order, or give one to a crystal that really has none."], "caution": "Some of these results are doubtful; see the notes after them.", "values": {"formation_energy_eV_per_atom": -2.93, "energy_above_hull_meV_per_atom": 10, "band_gap_eV": 0.0, "states_at_fermi_level_per_eV_per_atom": 0.11, "unenhanced_sommerfeld_coefficient_mJ_per_K2_per_mol_of_atoms": 0.27, "density_g_per_cm3": 7.36, "volume_Å3_per_atom": 12.09, "magnetic_order": "ferrimagnetic", "kind_of_order_is_decided_in_this_method": false, "net_moment_μB_per_formula_unit": 10.0, "formation_energy_with_spin_orbit_eV_per_atom": -2.938, "band_gap_with_spin_orbit_eV": 0.0, "states_at_fermi_level_with_spin_orbit_per_eV_per_atom": 0.11, "dimensions_of_bonding": 3, "is_polar": true, "nearest_neighbours_Å": {"Mn–O": 1.95, "Am–O": 2.35, "La–O": 2.41}, "neighbours": {"La1, La2 and La3": "10 O (8 at 2.41 to 2.74 and 2 at 3.11 to 3.17 Å) [2 more O at 3.32 to 3.39 Å]", "Mn1 and Mn2": "6 O at 1.95 to 2.10 Å [MnO₆ octahedron]", "Am": "8 O at 2.35 to 2.68 Å [2 more O at 3.20 to 3.21 Å]", "O1 and O2": "2 Mn at 2.01 Å (157° apart) and 4 La (2 at 2.41 to 2.55 and 2 at 3.11 to 3.15 Å)", "O3": "2 Mn at 1.98 Å (157° apart), 1 La at 2.42 Å and 1 Am at 2.48 Å", "O4": "2 Mn at 2.00 Å (153° apart), 1 Am at 2.35 Å and 2 La at 2.54 and 3.17 Å", "O5, O7 and O8": "2 Mn at 1.95 to 2.10 Å (153 to 156° apart), 2 La at 2.45 to 2.74 Å and 1 Am at 2.41 to 2.68 Å", "O6": "2 Mn at 1.96 and 2.06 Å (154° apart) and 3 La (1 at 2.44, 1 at 2.68 and 1 at 2.73 Å)"}, "shortest_distances_of_other_pairs_Å": {"Mn–Am": 3.2, "La–Mn": 3.23, "La–La": 3.85, "La–Am": 3.88, "Mn–Mn": 3.88}, "lowest_mixture_of_other_formulas": [{"formula": "LaMnO3", "space_group": "Pnma", "share_of_atoms": 0.75, "formation_energy_eV_per_atom": -3.01, "structure_is_from": "the Materials Project"}, {"formula": "Am9O16", "space_group": "P-1", "share_of_atoms": 0.139, "formation_energy_eV_per_atom": -3.286, "structure_is_by_analogy": true}, {"formula": "Mn3O4", "space_group": "I4_1/amd", "share_of_atoms": 0.078, "formation_energy_eV_per_atom": -2.061}, {"formula": "MnO", "space_group": "Fm-3m", "share_of_atoms": 0.033, "formation_energy_eV_per_atom": -1.97, "structure_is_from": "the Materials Project"}], "energy_above_that_mixture_meV_per_atom": 10}, "structure": {"cell": {"a": 5.503, "b": 7.816, "c": 5.621, "beta": 90.56}, "sites": [["La", "1a", 0, 0, 0], ["La", "1a", 0.485, 0, 0.4995], ["La", "1b", 0.4997, 0.5, 0.5814], ["Mn", "2c", 0.4922, 0.2519, 0.0407], ["Mn", "2c", 0.9927, 0.2514, 0.5411], ["Am", "1b", 0.9864, 0.5, 0.0878], ["O", "1a", 0.5628, 0, 0.0533], ["O", "1a", 0.9207, 0, 0.5543], ["O", "1b", 0.0627, 0.5, 0.5228], ["O", "1b", 0.4083, 0.5, 0.0242], ["O", "2c", 0.2096, 0.2157, 0.2426], ["O", "2c", 0.2786, 0.2114, 0.744], ["O", "2c", 0.7087, 0.2889, 0.3351], ["O", "2c", 0.7786, 0.2924, 0.8432]], "relaxed_in": "r²SCAN+U (U = 1.7 eV on Mn)", "before_relaxation": {"source": "a guess, made by putting other elements into another crystal's structure, with its cell estimated from like compounds, by learned potentials and a fit to DFT's volumes", "space_group": "Pm", "cell": {"a": 5.497, "b": 7.791, "c": 5.579, "beta": 90.03}, "sites": [["La", "1a", 0, 0, 0], ["La", "1a", 0.4809, 0, 0.4979], ["La", "1b", 0.5007, 0.5, 0.5973], ["Mn", "2c", 0.4907, 0.2513, 0.0472], ["Mn", "2c", 0.9914, 0.2507, 0.5482], ["Am", "1b", 0.9793, 0.5, 0.1043], ["O", "1a", 0.572, 0, 0.0642], ["O", "1a", 0.9086, 0, 0.5653], ["O", "1b", 0.0737, 0.5, 0.5247], ["O", "1b", 0.4009, 0.5, 0.0294], ["O", "2c", 0.2085, 0.2086, 0.2435], ["O", "2c", 0.2747, 0.2074, 0.7428], ["O", "2c", 0.7116, 0.2949, 0.3485], ["O", "2c", 0.7751, 0.2964, 0.8533]]}}, "notes_on_the_results": {"notes": ["Through its 10 O, La1 shares faces with 2 La and 4 Mn, edges with 2 La, 4 Mn and 2 Am, and corners with 8 La. Through its 10 O, La2 shares faces with 2 La and 4 Mn, edges with 4 La and 4 Mn, and corners with 4 La and 4 Am. Through its 10 O, La3 shares faces with 4 Mn and 1 Am, edges with 2 La, 4 Mn and 2 Am, and corners with 8 La and 1 Am. Through its 6 O, Mn1 shares faces with 3 La, edges with 3 La and 2 Am, and corners with 6 Mn (Mn–O–Mn 153 to 157°). Through its 6 O, Mn2 shares faces with 3 La and 1 Am, edges with 3 La, and corners with 6 Mn (Mn–O–Mn 153 to 157°) and 1 Am. Through its 8 O, Am shares faces with 1 La and 2 Mn, edges with 4 La and 4 Mn, and corners with 5 La and 2 Mn.", "The formation energy is relative to double hcp La, Mn's fitted energy, distorted double hcp Am (antiferromagnetic in r²SCAN, unlike the real metal) and O₂'s fitted energy.", "The relaxed crystal is itself among the listed phases, one built by analogy with a form of La₃NdMn₄O₁₂.", "The magnetic order is undecided, since the lowest states are too close to rank with confidence.", "Occupations of the d shells' natural orbitals, out of 1 for each spin, with U = 1.7 eV on Mn: Mn1, majority 1.00, 0.99 × 2, 0.84, 0.65 and minority 0.20, 0.17, 0.08, 0.07, 0.06; Mn2, majority 1.00, 0.99 × 2, 0.87, 0.66 and minority 0.20, 0.16, 0.08, 0.07, 0.06.", "The electrons with a U may settle in several states, and this is the lowest that a search found in this cell.", "It has no gap, as the valence and conduction bands overlap, by at least 0.30 eV. r²SCAN puts the filled 5f levels of americium too high and the empty ones too low, which can close a gap, and then makes its magnetic order unreliable.", "With spin–orbit coupling it has no gap, as the valence and conduction bands, of both spins together, overlap by at least 0.31 eV. Without it there is none, as they overlap by at least 0.30 eV. The two overlaps come from different k-points, so a change in them needn't all be the coupling's.", "The crystal comes out as a metal with its U, which suits insulators: a U favours moments, and an order of charges or orbitals that would open a gap can be missed."]}, "run_times": {"relaxation_and_ground_state": ["r²SCAN+U single point, 4 runs (20 atoms, spin-polarised): from 48 s (24 k-points, light settings) to 90 s (36 k-points) on 4 vCPUs, summing to 4.9 min.", "r²SCAN+U single point, 46 runs (spin-polarised): from 38 s (20 atoms, 120 k-points, light settings) to 4.0 min (40 atoms, 60 k-points, light settings) on 16 vCPUs, summing to 79 min.", "r²SCAN+U search for the lowest filling of the orbitals, 2 runs (20 atoms, 12 k-points, spin-polarised, light settings): 35 s to 3.1 min each on 4 vCPUs.", "r²SCAN+U relaxation, 10 runs (spin-polarised): from 5.5 min (20 atoms, 72 k-points, 11 steps) to 47 min (40 atoms, 100 k-points, 11 steps) on 16 vCPUs (Intel Xeon), summing to 3.9 h.", "r²SCAN+U single point with band energies, 4 runs (20 atoms, 400 k-points, spin-polarised): from 4.0 min (bands at 71 k-points) to 6.9 min (bands at 272 k-points) on 16 vCPUs (Intel Xeon), summing to 21 min.", "r²SCAN+U single point with density of states (20 atoms, 84 k-points, 672-point k-mesh for the density of states, spin-polarised): 3.7 min on 16 vCPUs (Intel Xeon).", "r²SCAN+U+SOC single point with density of states (20 atoms, 84 k-points, 672-point k-mesh for the density of states): 10 min on 32 vCPUs (Intel Xeon).", "r²SCAN+U+SOC single point with band energies (20 atoms, 84 k-points, bands at 21 k-points): 9.6 min on 16 vCPUs (Intel Xeon).", "Together these used 98 vCPU-hours."]}}